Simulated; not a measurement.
{"formula": "Ba2Au7Ga12", "space_group": "P-3", "property": "electric field gradients and quadrupole couplings", "method": {"name": "r²SCAN", "program": "dft", "known_error": "These runs use's own PAW data, which differ from the ground state's."}, "notes": ["The gradients are for atoms at rest. Vzz is the tensor's principal value of largest size. A coupling is the size of eQVzz/h, for the isotope's tabulated quadrupole moment Q (Stone, IAEA, INDC(NDS)-0833, 2021). A site's number counts its element's sites in the structure's order.", "Spin–orbit coupling is left out, which can move the gradients at and beside Au. In our tests it moved some heavy elements' by next to nothing, and Bi's in Bi₂Se₃ by over half."], "caution": "Some of these results are doubtful; see the notes after them.", "values": {"sites": {"Ba": {"Vzz_1e21_V_per_m2": -5.55, "asymmetry": 0.0, "isotope": "137Ba", "quadrupole_coupling_size_MHz": 31.6, "highest_NQR_line_MHz": 15.8}, "Au1": {"Vzz_1e21_V_per_m2": 9.85, "asymmetry": 0.0, "Vzz_axis": "along c", "isotope": "197Au", "quadrupole_coupling_size_MHz": 130, "highest_NQR_line_MHz": 65.1}, "Au2": {"Vzz_1e21_V_per_m2": 6.4, "asymmetry": 0.57, "Vzz_axis": "at 47° to its shortest bond (to Ga)", "isotope": "197Au", "quadrupole_coupling_size_MHz": 84.7, "highest_NQR_line_MHz": 44.5}, "Ga1": {"Vzz_1e21_V_per_m2": -2.17, "asymmetry": 0.9, "isotope": "69Ga", "quadrupole_coupling_size_MHz": 8.97, "highest_NQR_line_MHz": 5.05}, "Ga2": {"Vzz_1e21_V_per_m2": 5.91, "asymmetry": 0.71, "isotope": "69Ga", "quadrupole_coupling_size_MHz": 24.4, "highest_NQR_line_MHz": 13.2}}}, "structure": {"cell": {"a": 10.485, "c": 4.458}, "sites": [["Ba", "2d", "1/3", "2/3", 0.2453], ["Au", "1a", 0, 0, 0], ["Au", "6g", 0.0893, 0.398, 0.7265], ["Ga", "6g", 0.0689, 0.6378, 0.7651], ["Ga", "6g", 0.128, 0.2611, 0.2399]], "relaxed_in": "r²SCAN", "starting_structure": "a calculated one from the Alexandria database"}, "ground_state": {"method": "r²SCAN", "program": "dft", "energy_above_hull_meV_per_atom": 37, "magnetic_order": "none"}, "notes_on_the_results": {"notes": ["At Au1, a coarser mesh of k-points changes the gradient by 6%.", "By Löwdin's projections in the DFT code, Au1's d orbitals hold 9.52 electrons, and dxy + dx²−y² − (dxz + dyz)/2 − dz² is −0.08, with z along the axis of Vzz; Au2's d orbitals hold 9.54 electrons, and dxy + dx²−y² − (dxz + dyz)/2 − dz² is −0.01, with z along the axis of Vzz. These counts move charge from anions to cations, so they compare only between sites with like neighbours, and to about 0.03 electron. A positive imbalance makes Vzz more positive, but uneven p orbitals, which aren't counted, often outweigh it.", "The gradient at Au1 and Au2 is less sure than the known error says. Those of linear gold(I) were 11 to 38% too small, and those of square-planar gold(III) up to 1.9 mm/s off, most of all where the measured one is near zero.", "At Ba, Ga1 and Ga2, a coarser mesh of k-points may change the gradient by up to a quarter, or by 0.04 × 10²¹ V/m² where it is small.", "Where the asymmetry is near 1, Vzz's sign and axis say little."]}, "run_times": {"this_property": ["r²SCAN single point with electric field gradients (21 atoms, 468 k-points): 65 s on 16 vCPUs (Intel Xeon).", "r²SCAN single point with electric field gradients on a coarser k-mesh as a check (21 atoms, 275 k-points): 51 s on 4 vCPUs (Intel Xeon).", "r²SCAN single point (21 atoms, 275 k-points): 48 s on 16 vCPUs (Intel Xeon).", "Together these used 34 vCPU-minutes."]}}